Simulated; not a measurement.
{"material": "an amorphous solid of 15.0% Ga, 25.0% Ge, 60.0% Se by atoms", "nominal_atomic_percent": {"Ga": 15.0, "Ge": 25.0, "Se": 60.0}, "how_its_cells_were_made": "A learned potential (a NEP) cooled 6 melts of about 100 atoms (starting temperature 1200 K) at 0.7 K/ps, under 0.3 GPa, and another, PET-MAD, annealed them. VASP, in r²SCAN+rVV10 without spin, then relaxed each glass's atoms and volume at 0 K. The melts were cooled under a load, which was chosen to bring six trial glasses near their measured densities. So fast a quench leaves more disorder than a real glass has, and the composition may really crystallise or unmix.", "cell": "Number 2 of 6. One cell's values scatter about the glass's.", "atoms_in_the_cell": {"Ga": 16, "Ge": 26, "Se": 62}, "structure": {"method": "A learned potential's quench, last relaxed in r²SCAN+rVV10 by our DFT code.", "cubic_cell_side_angstrom": 14.22, "positions_angstrom": {"Ga": [[9.77, 2.04, 7.49], [10.7, 13.81, 13.76], [0.67, 9.19, 6.66], [4.08, 7.6, 1.98], [5.17, 8.61, 9.93], [2.63, 3.53, 8.37], [13.0, 8.86, 3.08], [12.64, 1.05, 10.29], [4.36, 11.95, 1.9], [7.0, 5.5, 1.66], [3.54, 10.02, 6.5], [8.73, 0.28, 10.81], [4.23, 3.6, 2.71], [6.8, 13.72, 13.43], [10.89, 8.94, 0.09], [11.31, 2.74, 4.46]], "Ge": [[11.81, 7.35, 11.41], [3.66, 11.88, 12.22], [11.1, 9.35, 6.27], [2.1, 13.37, 8.48], [13.97, 1.26, 6.77], [6.49, 12.15, 6.59], [0.76, 2.13, 3.53], [7.69, 3.54, 4.64], [6.06, 1.23, 8.63], [13.43, 3.88, 12.37], [4.85, 6.59, 5.66], [12.62, 11.71, 0.76], [4.68, 1.04, 10.82], [2.12, 9.25, 9.96], [6.07, 3.9, 8.82], [8.52, 6.51, 12.87], [12.69, 5.17, 1.73], [0.1, 7.19, 13.81], [9.36, 10.64, 3.8], [10.07, 3.52, 11.19], [8.29, 13.54, 2.19], [8.33, 9.08, 7.75], [1.62, 10.05, 0.89], [6.26, 0.22, 3.49], [5.35, 7.68, 13.31], [13.86, 3.76, 6.52]], "Se": [[3.93, 10.54, 8.93], [0.28, 2.04, 11.4], [4.49, 4.38, 6.93], [10.62, 8.93, 8.55], [10.66, 8.62, 2.54], [0.74, 4.96, 8.19], [5.02, 1.05, 13.18], [0.28, 0.11, 4.72], [7.83, 13.48, 5.21], [13.01, 8.1, 5.46], [9.7, 5.86, 10.81], [11.81, 4.67, 5.83], [13.96, 11.06, 2.67], [3.52, 5.82, 3.58], [1.64, 10.5, 11.88], [11.31, 3.08, 13.13], [7.44, 12.65, 11.46], [1.28, 3.97, 4.85], [11.24, 0.89, 5.99], [6.81, 7.48, 8.55], [0.2, 7.12, 2.24], [9.08, 5.23, 0.52], [6.41, 7.91, 1.29], [11.8, 6.72, 13.83], [5.58, 2.32, 4.59], [3.2, 7.12, 14.03], [2.27, 1.41, 7.29], [4.85, 13.73, 7.38], [10.98, 13.71, 11.28], [11.12, 11.49, 5.35], [2.48, 2.1, 1.94], [13.57, 5.73, 10.93], [3.93, 3.41, 10.44], [13.01, 13.96, 0.27], [7.94, 11.32, 8.3], [4.14, 13.41, 3.74], [3.25, 7.19, 10.29], [12.85, 10.01, 13.36], [8.34, 3.88, 6.91], [7.33, 5.77, 4.05], [6.61, 11.93, 0.92], [8.98, 8.49, 5.45], [5.63, 10.32, 5.4], [8.93, 8.85, 12.93], [12.82, 2.55, 2.53], [2.55, 12.37, 0.33], [14.22, 9.11, 8.96], [9.26, 2.62, 3.17], [5.61, 3.82, 0.85], [3.35, 9.79, 2.78], [8.7, 0.85, 0.18], [2.69, 7.79, 6.49], [13.5, 13.84, 8.5], [6.35, 5.91, 12.11], [11.36, 2.93, 9.22], [10.24, 11.69, 0.76], [8.37, 0.29, 8.43], [1.57, 11.22, 5.87], [5.72, 9.63, 12.07], [2.64, 13.99, 10.84], [0.38, 4.58, 0.13], [8.0, 2.51, 11.45]]}}, "density": {"method": "The volume that VASP's r²SCAN+rVV10 gave after the learned potential's quench.", "known_error": "It was about 4% under the measured density in 32 chalcogenide glasses and films.", "g_per_cm3": 4.56}, "thermal_conductivity": {"method": "Calculated by the harmonic theory of Allen and Feldman, in r²SCAN+rVV10 without spin, by our plane-wave PAW DFT code. That relaxed the cell's atoms again at its volume, to 0.003 eV/Å, and found its force constants by perturbation theory, at 420 eV and Γ. They were interpolated to 4×4×4 wavevectors, with the long-ranged forces of the Born charges. A mode's diffusivity sums its couplings to the others by the heat flux, and we gave that sum's delta function a Gaussian's standard deviation of 0.42 meV, which is four spacings of the lower half of the modes. The modes have Bose–Einstein statistics, and the structure is frozen at every temperature. Anharmonicity, the long free paths of sound waves, any electrons' heat and a film's interfaces are left out.", "known_error": "It usually reads low, and it failed its check on changes. For about 35 chalcogenide glasses and films at room temperature, it gave a median of about 0.75 of the measured value, and 0.6 to 1.15 for eight in ten. Most bulk selenides read about 0.7, as did Ge₂Sb₂Te₅, the best-measured film, while one laboratory's films and two Te-rich glasses mostly read high. It followed the changes among bulk Ge–Ga–Se glasses, but among like tellurides it did worse than assuming none. Other temperatures are unchecked, and many such glasses soften or crystallise below 600 K.", "at_300_k_w_per_m_k": 0.192, "along_x_y_and_z_at_300_k_w_per_m_k": [0.208, 0.158, 0.211], "by_temperature_w_per_m_k": {"100 K": 0.166, "150 K": 0.181, "200 K": 0.187, "250 K": 0.19, "300 K": 0.192, "400 K": 0.194, "500 K": 0.195, "600 K": 0.196}}, "dielectric_response": {"method": "Perturbation theory in r²SCAN+rVV10 by our DFT code, on one shifted k-point, with the ions' part from the harmonic modes at Γ. One soft mode can dominate that part in a cell.", "known_error": "These weren't checked against measurements, and defect levels in a quenched cell's gap can inflate them. In 99 chalcogenide cells the electronic constant was a median 6% above that of a method in VASP, and the static one 9%.", "electronic_dielectric_constant": 7.42, "static_dielectric_constant": 13.8, "mean_born_charges_e": {"Ga": 2.48, "Ge": 2.38, "Se": -1.64}}, "run_times": ["r²SCAN+rVV10 relaxation, perturbation theory with a field and Allen–Feldman sums in our DFT code (104 atoms): 3,496 s on 16 vCPUs (AMD EPYC)."]}